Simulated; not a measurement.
{"formula": "CaAgCl3", "space_group": "C2/m", "property": "refractive index and optical absorption", "method": {"name": "r²SCAN+rVV10 by independent particles, moved to HSE06's gap, without excitons, local fields, phonons or spin–orbit coupling", "program": "dft", "known_error": "In our tests on 54 crystals with direct gaps over 1.2 eV, it missed the refractive index measured below the gap by 3% on average, while Abbe numbers were about a quarter too high, and absorption near the edge was often only half the measured."}, "notes": ["The onsets rest on HSE06's gap, which is too narrow in such halides, and leave out excitons, which lower a real edge and so take back part of that error. In our tests on five, that gap lay from 1.5 eV under the measured edge of absorption to 0.3 above it.", "The remaining notes are on the crystal's structure and ground state.", "r²SCAN+rVV10 puts Cu's and Ag's filled d levels too high, so such a compound's gap is typically 1 to 2 eV too narrow, and can close."], "values": {"refractive_index_at_long_wavelengths": 1.77, "electronic_permittivity": 3.13, "refractive_index_at_589_nm": 1.8, "refractive_index_at_589_nm_by_polarisation": {"perpendicular to the ab plane": 1.78, "along a": 1.81, "along b": 1.81}, "birefringence_at_long_wavelengths": 0.028, "birefringence_at_589_nm": 0.029, "abbe_number": 37, "onset_of_direct_absorption_at_1_per_μm_eV": 4.91, "onset_above_band_gap_eV": 0.24, "onset_of_direct_absorption_at_10_per_μm_eV": 5.4, "direct_absorption_at_589_nm_per_μm": 0, "efficiency_of_an_ideal_solar_cell_0.5_μm_thick_by_direct_absorption_percent": 0.0}, "structure": {"cell": {"a": 7.129, "b": 12.4, "c": 6.347, "beta": 113.17}, "sites": [["Ag", "4i", 0.0927, 0, 0.252], ["Ca", "4g", 0, 0.3315, 0], ["Cl", "4i", 0.267, 0, 0.7446], ["Cl", "8j", 0.2354, 0.3226, 0.7513]], "relaxed_in": "r²SCAN+rVV10", "starting_structure": "a calculated one from the Alexandria database"}, "ground_state": {"method": "r²SCAN+rVV10", "program": "dft", "energy_above_hull_meV_per_atom": 35, "magnetic_order": "none"}, "notes_on_the_results": {"notes": ["Every transition is moved up by 1.08 eV, which makes the least direct gap 4.70 eV, as in HSE06. The band gap in HSE06 is 4.67 eV, and without phonons nothing is absorbed between the two.", "The transition across r²SCAN+rVV10's least direct gap, at Γ, is weak: its Kane energy 2|p|²/m is 0.01 eV, as a mean over polarisations. The first transition at that point whose mean Kane energy is 1 eV or more lies 2.50 eV higher.", "Some polarisation reaches 1 per μm at 4.87 eV, and at 5.09 eV all of them do, a spread of 0.22 eV. The first polarisation lies at 9° from a and the last at 10° from c, 85° apart.", "Up to 12 eV, the mean ε₂, smoothed by 0.1 eV, has peaks of 1.5 at 5.8 eV, 3.6 at 8.0 eV and 4.3 at 10.7 eV."]}, "run_times": {"this_property": ["HSE06 single point with band energies (10 atoms, 3×3×3 k-mesh, bands at 6 k-points): 8 s on 16 vCPUs (AMD EPYC).", "r²SCAN+rVV10 single point with independent-particle optics (10 atoms, 80 k-points, 108 bands, k·p interpolation between the k-points): 1.9 min on 4 vCPUs (Intel Xeon).", "r²SCAN+rVV10 single point with independent-particle optics (10 atoms, 80 k-points, 1 k-point for the optics, 34 empty bands): 48 s on 4 vCPUs (Intel Xeon).", "Together these used 13 vCPU-minutes."]}}